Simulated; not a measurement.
{"formula": "CrSb", "space_group": "P6_3/mmc", "property": "relaxed structure and formation energy", "method": {"name": "r²SCAN", "program": "dft", "known_error": "On magnetic metals in our tests, it missed measured formation enthalpies by 0.08 eV per atom and volumes by 2% on average. Its competing phases and elements may have used one too. Put on one zero, their energies agreed within 0.13 meV per atom in nine of ten, but about one magnetic run in fifty ended in another state."}, "notes": ["The values with spin–orbit coupling rest on a further run, with no atom moved and the spins started along c. All the others leave it out.", "The hull is built from a list of measured and predicted phases of these elements, in the same method. Most of those were relaxed by a learned potential and then loosely by DFT, which in a few left the potential's cell as it was.", "In our tests the cohesive energies of 22 transition metals missed by 0.4 eV per atom on average, and a compound carries its elements' errors in proportion.", "The states at the Fermi level are averaged over about 0.1 eV.", "Our list of phases has no other structure of this formula, so none was compared.", "r²SCAN puts the magnetic metals Cr, Fe and Co too low in energy beside many of their compounds, so one that has been made can seem unstable, most of all where that element is among its competing phases. In our tests, the formation energies of CoSb, Co₂P, Zr₂Co, HfCo₂, FeGe, FeSi and Cr₃Si lay about 0.1 to 0.2 eV per atom above measured ones, but those of Pt's alloys with Cr or Fe (CrPt₃, FePt, FePt₃ and Fe₃Pt) lay about as far below.", "r²SCAN can give a metal moments that are too large, or that the real one lacks, and can choose the wrong order.", "r²SCAN's large moments on Cr made several metals' volumes over 5% too large in our tests."], "caution": "Some of these results are doubtful; see the notes after them.", "structure": {"cell": {"a": 4.171, "c": 5.541}, "sites": [["Cr", "2a", 0, 0, 0], ["Sb", "2c", "1/3", "2/3", 0.25]], "relaxed_in": "r²SCAN", "before_relaxation": {"source": "a measured one from the Crystallography Open Database", "space_group": "P6_3/mmc", "cell": {"a": 4.108, "c": 5.44}, "sites": [["Cr", "2a", 0, 0, 0], ["Sb", "2c", "1/3", "2/3", 0.25]]}}, "values": {"formation_energy_eV_per_atom": -0.147, "energy_above_hull_meV_per_atom": 0, "cohesive_energy_eV_per_atom": 3.16, "band_gap_eV": 0.0, "states_at_fermi_level_per_eV_per_atom": 0.41, "unenhanced_sommerfeld_coefficient_mJ_per_K2_per_mol_of_atoms": 0.96, "density_g_per_cm3": 6.91, "volume_Å3_per_atom": 20.88, "magnetic_order": "antiferromagnetic", "kind_of_order_is_decided_in_this_method": true, "net_moment_μB_per_formula_unit": 0.0, "formation_energy_with_spin_orbit_eV_per_atom": -0.147, "band_gap_with_spin_orbit_eV": 0.0, "states_at_fermi_level_with_spin_orbit_per_eV_per_atom": 0.39, "dimensions_of_bonding": 3, "is_polar": false, "nearest_neighbours_Å": {"Cr–Cr": 2.77, "Cr–Sb": 2.78}, "neighbours": {"Cr": "2 Cr at 2.77 Å and 6 Sb at 2.78 Å", "Sb": "6 Cr at 2.78 Å"}, "shortest_distances_of_other_pairs_Å": {"Sb–Sb": 3.67}, "lowest_mixture_of_other_formulas": [{"formula": "CrSb2", "space_group": "Pnnm", "share_of_atoms": 0.75, "formation_energy_eV_per_atom": -0.082, "structure_is_from": "the Materials Project"}, {"formula": "Cr", "share_of_atoms": 0.25}], "energy_above_that_mixture_meV_per_atom": -86}, "measured": ["Measured at an unlisted temperature: a = 4.108 Å and c = 5.440 Å (Wyckoff, Crystal Structures, volume 1, 1963; COD 9008889). The relaxed volume is 5.0% larger.", "The measured enthalpy of formation is −0.031 ± 0.028 eV per atom, at 298 K, by direct synthesis calorimetry, taken here to be of the form with space group P6_3/mmc (Meschel and Nash, Journal of Alloys and Compounds, 2020).", "The measured magnetic order is antiferromagnetic, collinear and fully compensated, at 25 K, by polarised neutron diffraction, on a single crystal (Singh et al., arXiv:2511.16086, 2025).", "The measured ordered moment of its Cr atoms is 3.2 ± 0.4 μB, at 25 K, by polarised neutron diffraction, on a single crystal (Singh et al., arXiv:2511.16086, 2025).", "Another published value of the ordered moment of its Cr atoms is 2.48 ± 0.13 μB, at 1.5 K, by neutron diffraction, on a single crystal (Naduvile Thadathil et al., arXiv:2603.25820, 2026).", "The measured Néel temperature is 703 K (quoted by Zeng et al., arXiv:2405.12679, 2024).", "The measured direction of the moments is along c, at 25 K, by polarised neutron diffraction, on a single crystal (Singh et al., arXiv:2511.16086, 2025).", "The measured top of the magnon band is about 230 meV, by inelastic neutron scattering, on coaligned single crystals (Singh et al., arXiv:2511.16086, 2025).", "The measured speed of spin waves is 61 km/s, in the basal plane, from magnons of 130 meV, by inelastic neutron scattering, on coaligned single crystals (Singh et al., arXiv:2511.16086, 2025).", "The measured Debye temperature is 318 K, from the low-temperature heat capacity, on a single crystal (Paul et al., arXiv:2603.02835, 2026).", "The measured melting point is 1383 K (quoted by WebElements).", "The measured resistivity is 52.7 μΩ cm, in the basal plane, at 300 K, by a four-point measurement, on a single crystal (Naduvile Thadathil et al., arXiv:2603.25820, 2026).", "The measured Sommerfeld coefficient is 4 mJ/K² per mole of formula units, from 0.45 to 20 K, from the heat capacity, on a single crystal (Paul et al., arXiv:2603.02835, 2026).", "A measured enthalpy of formation is usually for about 298 K, and from the elements in their standard states. It includes zero-point motion and the heat that the compound and its elements take up from 0 K, which a calculated formation energy leaves out.", "A real order can be non-collinear, or repeat over a longer distance than any of the few arrangements that are calculated.", "An ordered moment that is measured by neutrons includes the orbital part, and in an antiferromagnet is lowered by zero-point fluctuations of the spins, while a calculated one is the spin within a sphere.", "Measured: band gap 0 eV (metallic, no gap).", "Measured: density 7.11 g/cm³.", "Measured: density 7.11 g/cm³ (hexagonal, 298 K).", "Measured: formation enthalpy -5.999 kJ/mol (powder, 298 K, high-temperature direct synthesis calorimetry).", "Measured: formation enthalpy -6 kJ/mol (give or take 0.028, at 298 K, by direct synthesis calorimetry).", "Measured: volume 19.88 Å³/atom (diffraction)."], "notes_on_the_results": {"notes": ["DFT reaches this structure both by itself and after a learned potential has taken the relaxation's first steps. No distortion of lower symmetry was looked for, except any that an order of spins or orbitals brings, so the crystal may be unstable against one.", "Its volume ends 5% larger than in the measured structure from which it began, which is beyond the usual error.", "The formation energy is relative to antiferromagnetic bcc Cr and rhombohedral Sb."]}, "run_times": {"relaxation_and_ground_state": ["r²SCAN single point, 16 runs (spin-polarised): from 4 s (4 atoms, 180 k-points) to 35 s (8 atoms, 350 k-points, light settings) on 4 vCPUs, summing to 2.9 min.", "r²SCAN single point, 2 runs (8 atoms, spin-polarised, light settings): 9 s (400 k-points) and 12 s (432 k-points) on 16 vCPUs (Intel Xeon).", "r²SCAN relaxation, 7 runs (4 atoms, spin-polarised): from 5 s (245 k-points, 2 steps) to 47 s (567 k-points, 4 steps) on 4 vCPUs, summing to 1.8 min.", "r²SCAN relaxation, 3 runs (4 atoms, spin-polarised): from 9 s (3,179 k-points, 4 steps) to 17 s (3,072 k-points, 5 steps) on 16 vCPUs, summing to 36 s.", "r²SCAN single point with band energies (4 atoms, 3,072 k-points, bands at 325 k-points, spin-polarised): 56 s on 4 vCPUs (Intel Xeon Platinum 8259CL).", "r²SCAN single point with density of states (4 atoms, 2,156 k-points, spin-polarised): 28 s on 4 vCPUs (Intel Xeon 6975P-C).", "r²SCAN+SOC single point with density of states (4 atoms, 2,156 k-points): 10 s on one H100 GPU.", "Together these used 39 vCPU-minutes and 10 s of an H100."]}}